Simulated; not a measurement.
{"formula": "Sr2Pd2ZnGa", "space_group": "Ibam", "property": "electric field gradients and quadrupole couplings", "method": {"name": "r²SCAN", "program": "our DFT code", "known_error": "In our tests on 74 crystals, 83 quadrupole couplings of various elements lay typically 10% from the measured ones, and within 25% four times in five, though small ones can be far off."}, "notes": ["The gradients are for atoms at rest. Vzz is the tensor's principal value of largest size. A coupling is the size of eQVzz/h, for the isotope's tabulated quadrupole moment Q (Stone, IAEA, INDC(NDS)-0833, 2021).", "The gradient at Pd is what is left of large parts that cancel. In our repeats of gradients over 0.3 × 10²¹ V/m² that passed our other checks, our DFT code's and VASP's sizes differed by over a quarter at 3 of 36 sites of Pd and 12 of 55 of Pt."], "caution": "Some of these results are doubtful; see the notes after them.", "structure": {"cell": {"a": 6.22, "b": 14.324, "c": 6.439}, "sites": [["Sr", "8j", 0.2463, 0.166, 0], ["Pd", "8j", 0.2429, 0.4098, 0], ["Zn", "4a", 0, 0, 0.25], ["Ga", "4b", 0.5, 0, 0.25]], "relaxed_in": "r²SCAN", "starting_structure": "a calculated one from the Alexandria database"}, "values": {"sites": {"Sr": {"Vzz_1e21_V_per_m2": 0.76, "asymmetry": 0.58, "isotope": "87Sr", "quadrupole_coupling_size_MHz": 5.63, "highest_NQR_line_MHz": 0.912}, "Pd": {"Vzz_1e21_V_per_m2": 1.56, "asymmetry": 0.93, "isotope": "105Pd", "quadrupole_coupling_size_MHz": 24.9, "highest_NQR_line_MHz": 6.67}, "Zn": {"Vzz_1e21_V_per_m2": -0.45, "asymmetry": 0.08, "isotope": "67Zn", "quadrupole_coupling_size_MHz": 1.33, "highest_NQR_line_MHz": 0.398}, "Ga": {"Vzz_1e21_V_per_m2": -1.42, "asymmetry": 0.24, "Vzz_axis": "along b", "isotope": "69Ga", "quadrupole_coupling_size_MHz": 5.88, "highest_NQR_line_MHz": 2.97}}}, "ground_state": {"method": "r²SCAN", "program": "our DFT code", "energy_above_hull_meV_per_atom": 74, "magnetic_order": "none"}, "notes_on_the_results": {"notes": ["At Ga, a coarser mesh of k-points changes the gradient by 9%.", "By Löwdin's projections, Ga's p orbital along the axis of Vzz holds 0.82 electrons, and the two across it 0.73 each on average. These counts move charge from anions to cations, so they compare only between sites with like neighbours, and to about 0.03 electron. In our tests an imbalance of under 0.2 electron followed the gradient poorly.", "At Sr, Pd and Zn, a coarser mesh of k-points may change the gradient by up to a quarter, or by 0.04 × 10²¹ V/m² where it is small.", "Where the asymmetry is near 1, Vzz's sign and axis say little."]}, "run_times": {"this_property": ["Our DFT code, r²SCAN single point with electric field gradients, 2 runs (12 atoms): 14 s (320 k-points) and 20 s (600 k-points) on 16 vCPUs (AMD EPYC).", "Our DFT code, r²SCAN single point (12 atoms, 320 k-points): 24 s on 16 vCPUs (Intel Xeon).", "Together these used 15 vCPU-minutes."]}}